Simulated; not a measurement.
{"formula": "Ag2V3SbS6", "space_group": "Amm2", "property": "electric field gradients and quadrupole couplings", "method": {"name": "r²SCAN", "program": "dft", "known_error": "In our tests on 74 crystals, none a known magnet or with a U, 83 quadrupole couplings lay typically 10% from the measured ones, but small ones can be far off, and in four salts with nearly degenerate d orbitals Fe's Mössbauer splittings were mostly 1.6 to 3 times too large."}, "notes": ["The gradients are for atoms at rest. Vzz is the tensor's principal value of largest size. A coupling is the size of eQVzz/h, for the isotope's tabulated quadrupole moment Q (Stone, IAEA, INDC(NDS)-0833, 2021). A site's number counts its element's sites in the structure's order.", "Spin–orbit coupling is left out, which can move the gradients at and beside Sb. In our tests it moved some heavy elements' by next to nothing, and Bi's in Bi₂Se₃ by over half.", "The gradients are those of the magnetic state, whose order, uneven filling of the orbitals or slight distortion can give a site a gradient or an asymmetry that the structure's symmetry forbids. Where it makes a site's atoms differ, the largest is given. An NQR line leaves out the hyperfine field of that order, which would split it.", "The remaining notes are on the crystal's structure and ground state.", "Without a U, r²SCAN can turn an insulating sulfide or selenide with moments into a metal, as r²SCAN did GaV₄S₈ in our tests, though most such metals had no gap in HSE06 either."], "caution": "The crystal's structure or ground state is in some doubt; see the notes after the results.", "values": {"sites": {"Ag": {"Vzz_1e21_V_per_m2": -5.46, "asymmetry": 0.71}, "V1": {"Vzz_1e21_V_per_m2": -4.44, "asymmetry": 0.02, "isotope": "51V", "quadrupole_coupling_size_MHz": 5.58, "highest_NQR_line_MHz": 1.2}, "V2": {"Vzz_1e21_V_per_m2": -4.09, "asymmetry": 0.18, "isotope": "51V", "quadrupole_coupling_size_MHz": 5.14, "highest_NQR_line_MHz": 1.1}, "Sb": {"Vzz_1e21_V_per_m2": 46.8, "asymmetry": 0.01, "Vzz_axis": "along a (towards a neighbouring S)", "isotope": "121Sb", "quadrupole_coupling_size_MHz": 614, "highest_NQR_line_MHz": 184}, "S1": {"Vzz_1e21_V_per_m2": 2.65, "asymmetry": 0.01, "isotope": "33S", "quadrupole_coupling_size_MHz": 4.45, "highest_NQR_line_MHz": 2.23}, "S2": {"Vzz_1e21_V_per_m2": 0.99, "asymmetry": 0.03, "isotope": "33S", "quadrupole_coupling_size_MHz": 1.65, "highest_NQR_line_MHz": 0.828}}}, "structure": {"cell": {"a": 8.123, "b": 9.507, "c": 5.522}, "sites": [["Ag", "4d", 0, 0.1731, 0], ["V", "2b", 0.5, 0, 0.1184], ["V", "4e", 0.5, 0.1697, 0.6291], ["Sb", "2a", 0, 0, 0.4547], ["S", "4c", 0.3274, 0, 0.4576], ["S", "8f", 0.3189, 0.1669, 0.9601]], "relaxed_in": "r²SCAN", "starting_structure": "a calculated one, made by putting other elements into a structure from the Materials Project or the Crystallography Open Database and relaxing it with the learned potential PET-OMat"}, "ground_state": {"method": "r²SCAN", "program": "dft", "energy_above_hull_meV_per_atom": 57, "magnetic_order": "antiferromagnetic", "kind_of_order_is_decided_in_this_method": false}, "notes_on_the_results": {"notes": ["By Löwdin's projections, Sb's p orbital along the axis of Vzz holds 0.70 electrons, and the two across it 1.36 each on average. These counts move charge from anions to cations, so they compare only between sites with like neighbours, and to about 0.03 electron. In our tests such counts followed large changes of a gradient, but not always those of about 10%.", "At Ag, V1, V2, S1 and S2, a coarser mesh of k-points may change the gradient by up to a quarter, or by 0.04 × 10²¹ V/m² where it is small.", "The remaining notes are on the crystal's structure and ground state.", "The crystal's relaxation began in space group P-62m with 12 atoms in the primitive cell, and didn't keep that symmetry.", "The magnetic order is undecided, since the lowest states are too close to rank with confidence. DFT often gives a metal weak moments that the real one lacks, so this one's may not be real."]}, "run_times": {"this_property": ["r²SCAN single point with electric field gradients, 2 runs (24 atoms, spin-polarised): 3.6 min (210 k-points) and 6.5 min (450 k-points) on 16 vCPUs (AMD EPYC).", "r²SCAN single point (24 atoms, 300 k-points, spin-polarised): 5.9 min on 16 vCPUs (AMD EPYC).", "Together these used 4.3 vCPU-hours."]}}